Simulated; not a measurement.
{"formula": "Rb2YbP2O7", "space_group": "C2/c", "property": "electric field gradients and quadrupole couplings", "method": {"name": "r²SCAN", "program": "dft", "known_error": "In our tests on 74 crystals, 83 quadrupole couplings of various elements lay typically 10% from the measured ones, and within 25% four times in five, though small ones can be far off."}, "notes": ["The gradients are for atoms at rest. Vzz is the tensor's principal value of largest size. A coupling is the size of eQVzz/h, for the isotope's tabulated quadrupole moment Q (Stone, IAEA, INDC(NDS)-0833, 2021). A site's number counts its element's sites in the structure's order.", "Spin–orbit coupling is left out, which can move the gradients at and beside Yb. In our tests it moved some heavy elements' by next to nothing, and Bi's in Bi₂Se₃ by over half.", "The remaining notes are on the crystal's structure and ground state.", "r²SCAN binds trivalent Yb too weakly, by about 0.6 eV for each Yb atom beyond its usual error, and divalent YbCl₂ by 0.4, in our tests against measurement."], "caution": "Some of these results are doubtful; see the notes after them.", "structure": {"cell": {"a": 10.121, "b": 5.779, "c": 13.158, "beta": 106.59}, "sites": [["Rb", "8f", 0.1475, 0.2202, 0.6673], ["Yb", "4c", 0.25, 0.25, 0], ["P", "8f", 0.0318, 0.2727, 0.369], ["O", "4e", 0, 0.1612, 0.25], ["O", "8f", 0.106, 0.5016, 0.3686], ["O", "8f", 0.1101, 0.3016, 0.1142], ["O", "8f", 0.1188, 0.0853, 0.4366]], "relaxed_in": "r²SCAN", "starting_structure": "a guess, made by putting other elements into another crystal's structure, and relaxing or resizing it with learned potentials"}, "values": {"sites": {"Rb": {"Vzz_1e21_V_per_m2": -3.82, "asymmetry": 0.43, "Vzz_axis": "at 41° to its shortest bond (to O)", "isotope": "87Rb", "quadrupole_coupling_size_MHz": 12.3, "highest_NQR_line_MHz": 6.35}, "Yb": {"Vzz_1e21_V_per_m2": null}, "P": {"Vzz_1e21_V_per_m2": 6.56, "asymmetry": 0.08}, "O1": {"Vzz_1e21_V_per_m2": 12.5, "asymmetry": 0.44, "isotope": "17O", "quadrupole_coupling_size_MHz": 7.75, "highest_NQR_line_MHz": 2.25}, "O2": {"Vzz_1e21_V_per_m2": 8.5, "asymmetry": 0.2, "isotope": "17O", "quadrupole_coupling_size_MHz": 5.26, "highest_NQR_line_MHz": 1.57}, "O3": {"Vzz_1e21_V_per_m2": 8.47, "asymmetry": 0.15, "isotope": "17O", "quadrupole_coupling_size_MHz": 5.25, "highest_NQR_line_MHz": 1.57}, "O4": {"Vzz_1e21_V_per_m2": 8.41, "asymmetry": 0.1, "isotope": "17O", "quadrupole_coupling_size_MHz": 5.2, "highest_NQR_line_MHz": 1.56}}}, "ground_state": {"method": "r²SCAN", "program": "dft", "energy_above_hull_meV_per_atom": 32, "magnetic_order": "none"}, "notes_on_the_results": {"notes": ["In 10²¹ V/m², Vzz comes out as +7.76 (asymmetry 0.61) at Yb. That isn't given as a value, since the f shell may be partly filled, and this calculation can't be relied on for which of its orbitals are filled.", "At P, O1, O2, O3 and O4, a coarser mesh of k-points may change the gradient by up to a quarter, or by 0.04 × 10²¹ V/m² where it is small.", "The remaining notes are on the crystal's structure and ground state.", "r²SCAN puts ytterbium's filled 4f states too high, which often closes a gap. In that functional the crystal's electrons nearly fill whole bands, so the real one may well be a semiconductor.", "Spin–orbit coupling takes the ground state's density of states at the Fermi level from 0.13 to 0.00 per eV per atom."]}, "run_times": {"this_property": ["r²SCAN single point with electric field gradients, 2 runs (24 atoms): 22 s (288 k-points) and 55 s (540 k-points) on 16 vCPUs (Intel Xeon)."]}}